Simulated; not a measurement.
{"formula": "Sc2Pd2GaAl3", "space_group": "Cm", "property": "orbital make-up of the electronic states", "method": {"name": "r²SCAN, with Löwdin's projections of the states", "program": "our DFT code", "known_error": "In our tests on 61 crystals, our DFT code and VASP agreed within 0.05 eV on a centre and 1 point on a share nine times in ten, but another choice of orbitals often changes a share by 10 to 60% of itself, and typically moves a centre by 0.1 eV, or by 0.3 for an early metal's d and 0.7 for a metal's p."}, "notes": ["Our DFT code projects the states on free atoms' orbitals, made orthogonal by Löwdin's method, and our own script averages over energy, so counts and shares are approximate.", "A shell's centre is the mean energy of the middle 80% of its filled states, over all its element's atoms, and its marks are the means around their 10% and 90% points. Its count includes its share of the bonds, so a formally empty shell has one too.", "Energies are from the Fermi level, and states are counted down to −12 eV, or −17 for Sc 3d, Ga 4s, Ga 4p and Al 3p. A shell may have gaps between its marks, so its centre is a mean and needn't be a level. Weight in a distant band can pull a mark far out, and the centre too.", "Densities of states are of both spins, and are converged to about 5%, except beside narrow peaks and in dips. Those at the Fermi level are averaged over about 0.1 eV, so beside a steep edge they take in its tail.", "The rest of the states lies in shells that aren't named, such as most elements' outer s, or in no orbital, as between the atoms. Most metals' empty p shells aren't projected on, so their neighbours' counts and shares take in part of that weight.", "The d shell of Sc is wide enough to take in part of the neighbours' states, so its weight in the filled states and at the Fermi level can be too high."], "structure": {"cell": {"a": 9.766, "b": 4.205, "c": 6.666, "beta": 90.34}, "sites": [["Sc", "2a", 0, 0, 0], ["Sc", "2a", 0.1509, 0, 0.5054], ["Pd", "2a", 0.2805, 0, 0.0022], ["Pd", "2a", 0.8682, 0, 0.5054], ["Ga", "2a", 0.447, 0, 0.7067], ["Al", "2a", 0.4373, 0, 0.3071], ["Al", "2a", 0.7133, 0, 0.2047], ["Al", "2a", 0.7121, 0, 0.8051]], "relaxed_in": "r²SCAN", "starting_structure": "a calculated one from the Open Quantum Materials Database"}, "values": {"filled_shells": {"Sc 3d": {"electrons_per_atom": 1.8, "centre_eV": -1.85, "lower_mark_eV": -5.4, "upper_mark_eV": -0.2}, "Pd 4d": {"electrons_per_atom": 9.3, "centre_eV": -4.02, "lower_mark_eV": -5.3, "upper_mark_eV": -2.5}, "Ga 4s": {"electrons_per_atom": 1.1, "centre_eV": -6.81, "lower_mark_eV": -8.9, "upper_mark_eV": -2.1}, "Ga 4p": {"electrons_per_atom": 2.5, "centre_eV": -2.98, "lower_mark_eV": -6.5, "upper_mark_eV": -0.6}, "Al 3p": {"electrons_per_atom": 2.3, "centre_eV": -3.02, "lower_mark_eV": -6.8, "upper_mark_eV": -0.6}}, "states_at_the_fermi_level_per_eV_per_atom": 0.42, "mean_states_per_eV_per_atom_in_ranges_from_the_fermi_level": {"−1.5 to 0 eV": 0.54, "−0.3 to 0 eV": 0.5, "0 to 0.3 eV": 0.34, "0 to 1.5 eV": 0.48}, "shares_at_the_fermi_level_percent": {"Sc 3d": 48, "Al 3p": 25, "Ga 4p": 8, "Pd 4d": 8, "Ga 4s": 1, "the rest": 10}, "states_at_the_fermi_level_per_eV_per_atom_of_its_element": {"Sc 3d": 0.81, "Pd 4d": 0.13, "Ga 4s": 0.024, "Ga 4p": 0.28, "Al 3p": 0.28}}, "ground_state": {"method": "r²SCAN", "program": "our DFT code", "energy_above_hull_meV_per_atom": 18, "magnetic_order": "none"}, "notes_on_the_results": {"notes": ["Within 1.5 eV of the Fermi level the density of states, per eV and atom and averaged over about 0.1 eV, is highest (0.83) at +1.30 eV. Within 1.5 eV of the Fermi level it is lowest (0.21) at +0.50 eV."]}, "run_times": {"this_property": ["Our DFT code, r²SCAN single point with density of states (8 atoms, 486 k-points, 2,890-point k-mesh for the density of states): 56 s on 16 vCPUs (AMD EPYC)."]}}